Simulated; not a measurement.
{"formula": "Ca6AuIn5", "space_group": "Cmmm", "property": "orbital make-up of the electronic states", "method": {"name": "r²SCAN, with Löwdin's projections of the states", "program": "our DFT code", "known_error": "In our tests on 61 crystals, our DFT code and VASP agreed within 0.05 eV on a centre and 1 point on a share nine times in ten, but another choice of orbitals often changes a share by 10 to 60% of itself, and typically moves a centre by 0.1 eV, or by 0.3 for an early metal's d and 0.7 for a metal's p."}, "notes": ["Our DFT code projects the states on free atoms' orbitals, made orthogonal by Löwdin's method, and our own script averages over energy, so counts and shares are approximate.", "A shell's centre is the mean energy of the middle 80% of its filled states, over all its element's atoms, and its marks are the means around their 10% and 90% points. Its count includes its share of the bonds, so a formally empty shell has one too.", "Energies are from the Fermi level, and states are counted down to −12 eV, or −17 for In 5s and In 5p. A shell may have gaps between its marks, so its centre is a mean and needn't be a level. Weight in a distant band can pull a mark far out, and the centre too.", "Densities of states are of both spins, and are converged to about 5%, except beside narrow peaks and in dips. Those at the Fermi level are averaged over about 0.1 eV, so beside a steep edge they take in its tail.", "The rest of the states lies in shells that aren't named, such as most elements' outer s, or in no orbital, as between the atoms. Most metals' empty p shells aren't projected on, so their neighbours' counts and shares take in part of that weight.", "The empty d shell of Ca is projected on for the shares, and not for the counts.", "The d shell of Ca is wide enough to take in part of the neighbours' states, so its weight at the Fermi level can be too high.", "These states are calculated without spin–orbit coupling, which would split Au 5d and In 5p."], "structure": {"cell": {"a": 5.346, "b": 16.119, "c": 7.65}, "sites": [["Ca", "4k", 0, 0, 0.2374], ["Ca", "8n", 0, 0.3411, 0.2459], ["Au", "2b", 0.5, 0, 0], ["In", "2c", 0.5, 0, 0.5], ["In", "4i", 0, 0.1756, 0], ["In", "4j", 0, 0.1711, 0.5]], "relaxed_in": "r²SCAN", "starting_structure": "a calculated one from the Alexandria database"}, "values": {"filled_shells": {"Au 5d": {"electrons_per_atom": 9.8, "centre_eV": -4.39, "lower_mark_eV": -4.5, "upper_mark_eV": -4.1}, "In 5s": {"electrons_per_atom": 1.6, "centre_eV": -5.28, "lower_mark_eV": -6.7, "upper_mark_eV": -2.4}, "In 5p": {"electrons_per_atom": 2.8, "centre_eV": -1.58, "lower_mark_eV": -4.5, "upper_mark_eV": -0.4}}, "states_at_the_fermi_level_per_eV_per_atom": 0.48, "mean_states_per_eV_per_atom_in_ranges_from_the_fermi_level": {"−1.5 to 0 eV": 0.59, "−0.3 to 0 eV": 0.51, "0 to 0.3 eV": 0.44, "0 to 1.5 eV": 0.45}, "shares_at_the_fermi_level_percent": {"In 5p": 47, "Ca 3d": 37, "In 5s": 4, "Au 5d": 1, "the rest": 10}, "states_at_the_fermi_level_per_eV_per_atom_of_its_element": {"Ca 3d": 0.35, "Au 5d": 0.054, "In 5s": 0.047, "In 5p": 0.54}}, "ground_state": {"method": "r²SCAN", "program": "our DFT code", "energy_above_hull_meV_per_atom": 24, "magnetic_order": "none"}, "notes_on_the_results": {"notes": ["Within 1.5 eV of the Fermi level the density of states, per eV and atom and averaged over about 0.1 eV, is highest (0.86) at −1.20 eV. It stays above half of that from −1.73 to −0.53 eV, which reaches beyond those 1.5 eV. Within 1.5 eV of the Fermi level it is lowest (0.36) at +0.80 eV."]}, "run_times": {"this_property": ["Our DFT code, r²SCAN single point with density of states, 2 runs (12 atoms, 245 k-points, 1,521-point k-mesh for the density of states): 44 s each on 16 vCPUs (AMD EPYC).", "Of these, the runs added for the analysis of the shells (methods run: r²SCAN) used 12 vCPU-minutes.", "Of these, the runs added for the analysis of the Fermi level (methods run: r²SCAN) used 12 vCPU-minutes.", "A calculation may also rest on runs that weren't added for it."]}}